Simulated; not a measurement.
{"formula": "Y2NiRuO6", "space_group": "P2_1/c", "property": "effective masses", "method": {"name": "r²SCAN+U without spin–orbit coupling or phonons, as the bare bands' conductivity masses, averaged over each edge's carriers at 300 K", "program": "The DFT code and BoltzTraP2 26.3.1"}, "notes": ["A carrier's mass is the harmonic mean over directions.", "The distance to the next band is the least at one k-point, among the states within 0.1 eV of the edge.", "A density-of-states mass is that of one band with both spins which would hold as many carriers.", "The moments are held in their order, which a real crystal may have lost at 300 K. Another order, even of nearly the same energy, can halve or double a heavy mass.", "These masses can depend strongly on the U, and with the same U two codes differed by a quarter in one of our tests. Real carriers in such a crystal may hop as small polarons, which are left out.", "Coordinates of k are in the reciprocal axes of the conventional cell.", "The remaining notes are on the crystal's structure and ground state.", "r²SCAN+U can choose the wrong magnetic order, or give one to a crystal that really has none."], "caution": "Some of these results are doubtful; see the notes after them.", "structure": {"cell": {"a": 5.251, "b": 5.737, "c": 9.182, "beta": 125.24}, "sites": [["Y", "4e", 0.2216, 0.0795, 0.7495], ["Ni", "2a", 0, 0, 0], ["Ru", "2d", 0.5, 0, 0.5], ["O", "4e", 0.1286, 0.1899, 0.443], ["O", "4e", 0.2591, 0.6949, 0.4392], ["O", "4e", 0.3779, 0.0429, 0.2562]], "relaxed_in": "r²SCAN+U (U = 2.4 eV on Ni)", "starting_structure": "a calculated one from the Materials Project"}, "values": {"electron_mass_mₑ": 6.4, "electron_masses_by_direction_mₑ": {"at 8° from c": 3.9, "at 8° from the normal to the bc plane": 8.5, "along b": 10}, "electron_density_of_states_mass_mₑ": 10, "effective_density_of_conduction_states_at_300_K_per_cm3": 8.3e+20, "conduction_bottom_at": "zone-boundary point k = (0.5, 0, −1)", "distance_to_the_next_conduction_band_of_its_spin_eV": 0.0, "distance_to_the_conduction_bottom_of_the_other_spin_eV": 1.34, "hole_mass_mₑ": 3.1, "hole_masses_by_direction_mₑ": {"along b": 1.6, "at 13° from the normal to the ab plane": 3.9, "at 13° from a": 9.0}, "hole_density_of_states_mass_mₑ": 3.2, "effective_density_of_valence_states_at_300_K_per_cm3": 1.4e+20, "valence_top_at": "zone-boundary point k = (0.5, 0.5, −1)", "distance_to_the_next_valence_band_of_its_spin_eV": 0.0, "distance_to_the_valence_top_of_the_other_spin_eV": 0.59}, "ground_state": {"method": "r²SCAN+U", "program": "dft", "energy_above_hull_meV_per_atom": 12, "magnetic_order": "ferrimagnetic"}, "notes_on_the_results": {"notes": ["Two bands of one spin meet at the valence top, to within 5 meV.", "The gap of these bands, 0.41 eV, is well under HSE06's, 1.83, but HSE06 can overstate the gaps of such compounds, so either may be the nearer.", "The real crystal may be a metal, without these band edges.", "The remaining notes are on the crystal's structure and ground state.", "The crystal has moments on Ru, which has no U, and in our tests on such compounds the gap in r²SCAN+U was typically a third of HSE06's.", "The ground state leaves out spin–orbit coupling, which is strong on Ru, and can change or remove the moments, and with them the order and any gap."], "on_the_method": {"known_error": "We have no test on magnets or on bands as narrow as its electrons' and holes', whose masses depend strongly on the functional and the U, and whose real carriers often hop as small polarons."}}, "run_times": {"this_property": ["r²SCAN+U single point with band energies, 5 runs (20 atoms, 192 k-points, spin-polarised): from 35 s (bands at 74 k-points) to 73 s (bands at 320 k-points) on 16 vCPUs (AMD EPYC), summing to 4.7 min.", "BoltzTraP2, band interpolation and Boltzmann transport (20 atoms, 6 bands, 581 irreducible k-points): 8 s on 4 vCPUs (Intel Xeon).", "Together these used 76 vCPU-minutes."]}}